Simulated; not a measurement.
{"formula": "Sr2LaSbO6", "space_group": "P2_1/c", "property": "phonon spectrum", "method": {"name": "harmonic phonons by finite displacements in r²SCAN", "program": "The DFT code for the forces and phonopy 4.13 for the interpolation, with our own scripts for the force constants and sums", "known_error": "In our tests of r²SCAN on insulators without moments, the highest optical frequency at Γ, without any longitudinal shift, was typically 1.3% from the measured one (91 crystals) and the entropy at 298 K 1.2% (62), with nine in ten within about 6 and 4%, but one soft polar mode was 30% too low."}, "notes": ["The force constants are from frozen waves at 8 distinct wavevectors, on a superlattice that is at least 11 Å across.", "The LO–TO splitting is from Born charges and ε∞ found by perturbation theory with r²SCAN.", "The sums over the modes are given whether or not the crystal survives to each temperature, and leave out anharmonicity and thermal expansion.", "An instability between the calculated wavevectors could be missed, as could a weak one to a uniform strain.", "The Debye temperature is that of a Debye spectrum with the same mean frequency, and can lie far from the usual one, which rests on the sound waves.", "The dispersion's lines are in the reciprocal axes of the conventional cell, and run from Γ up to the wave that doubles the primitive cell. A point with * is interpolated, which is least sure for the lowest branches, and can make a real mode imaginary. At ζ = 0 the longitudinal modes have their shift for that direction.", "Wavevectors q are in the reciprocal axes of the conventional cell.", "The values leave out spin–orbit coupling.", "The remaining notes are on the crystal's structure and ground state.", "The gap in r²SCAN is typically 20 to 30% too narrow, by our tests."], "caution": "The crystal's structure or ground state is in some doubt; see the notes after the results.", "structure": {"cell": {"a": 5.907, "b": 6.055, "c": 10.266, "beta": 124.69}, "sites": [["Sr", "4e", 0.2618, 0.0444, 0.7492], ["La", "2a", 0, 0, 0], ["Sb", "2d", 0.5, 0, 0.5], ["O", "4e", 0.1792, 0.0369, 0.2742], ["O", "4e", 0.2745, 0.6859, 0.0463], ["O", "4e", 0.3758, 0.229, 0.0557]], "relaxed_in": "r²SCAN", "starting_structure": "a calculated one from the Materials Project"}, "values": {"has_imaginary_modes": false, "highest_frequency_cm-1": 699, "optical_frequencies_at_gamma_cm-1": [81, 85, 93, 102, 105, 109, 112, 117, 120, 121, 127, 133, 143, 144, 150, 157, 165, 173, 176, 176, 186, 189, 195, 198, 204, 235, 238, 257, 261, 265, 270, 293, 319, 329, 342, 347, 352, 367, 374, 377, 391, 392, 395, 425, 441, 506, 517, 517, 549, 549, 556, 559, 572, 573, 645, 690, 699], "frequencies_at_zone_boundary_cm-1": {"q = (1/2, 0, 0)": [41, 55, 66, 72, 91, 91, 94, 101, 104, 108, 111, 117, 129, 132, 145, 150, 152, 157, 163, 164, 176, 180, 182, 187, 188, 189, 198, 200, 234, 242, 245, 251, 282, 286, 308, 313, 344, 350, 357, 359, 362, 364, 374, 387, 423, 424, 445, 449, 487, 493, 497, 498, 563, 571, 573, 577, 686, 686, 687, 689], "q = (0, 0, 1/2)": [51, 51, 57, 57, 90, 90, 106, 106, 110, 110, 119, 119, 131, 131, 135, 135, 147, 147, 159, 159, 181, 181, 188, 188, 197, 197, 199, 199, 240, 240, 259, 259, 267, 267, 310, 310, 335, 335, 358, 358, 381, 381, 390, 390, 411, 411, 430, 430, 513, 513, 525, 525, 554, 554, 572, 572, 664, 664, 695, 695], "q = (0, 1/2, 1/2)": [54, 54, 78, 78, 86, 86, 90, 90, 97, 97, 124, 124, 139, 139, 154, 154, 159, 159, 170, 170, 176, 176, 182, 182, 183, 183, 201, 201, 229, 229, 257, 257, 286, 286, 319, 319, 348, 348, 365, 365, 366, 366, 380, 380, 419, 419, 435, 435, 489, 489, 500, 500, 565, 565, 580, 580, 686, 686, 690, 690], "q = (1/2, 1/2, 0)": [62, 62, 79, 79, 86, 86, 93, 93, 100, 100, 114, 114, 126, 126, 132, 132, 151, 151, 160, 160, 178, 178, 182, 182, 195, 195, 202, 202, 229, 229, 274, 274, 282, 282, 307, 307, 344, 344, 353, 353, 370, 370, 380, 380, 429, 429, 439, 439, 503, 503, 550, 550, 554, 554, 569, 569, 664, 664, 687, 687], "q = (1/2, 1/2, 1/2)": [64, 64, 67, 67, 92, 92, 100, 100, 104, 104, 109, 109, 123, 123, 133, 133, 140, 140, 164, 164, 170, 170, 184, 184, 192, 192, 204, 204, 237, 237, 260, 260, 282, 282, 305, 305, 344, 344, 360, 360, 374, 374, 375, 375, 424, 424, 445, 445, 516, 516, 548, 548, 559, 559, 569, 569, 650, 650, 689, 689], "q = (1/2, 0, 1/2)": [68, 68, 76, 76, 80, 80, 95, 95, 103, 103, 111, 111, 132, 132, 141, 141, 149, 149, 164, 164, 177, 177, 184, 184, 194, 194, 197, 197, 234, 234, 266, 266, 271, 271, 307, 307, 344, 344, 358, 358, 363, 363, 382, 382, 426, 426, 445, 445, 493, 493, 525, 525, 555, 555, 572, 572, 680, 680, 688, 688], "q = (0, 1/2, 0)": [68, 68, 80, 80, 81, 81, 97, 97, 105, 105, 113, 113, 123, 123, 152, 152, 156, 156, 161, 161, 174, 174, 183, 183, 192, 192, 208, 208, 229, 229, 254, 254, 288, 288, 313, 313, 341, 341, 362, 362, 376, 376, 383, 383, 417, 417, 429, 429, 500, 500, 523, 523, 554, 554, 576, 576, 682, 682, 687, 687]}, "dispersion_cm-1": {"(ζ, 0, 0)": {"ζ = 0": [0, 0, 0, 81, 86, 93, 102, 108, 109, 112, 117, 120, 121, 133, 134, 143, 149, 150, 157, 165, 173, 176, 186, 189, 195, 198, 199, 228, 235, 238, 257, 261, 266, 271, 293, 320, 329, 347, 347, 367, 371, 377, 391, 392, 395, 425, 440, 441, 506, 517, 517, 549, 549, 556, 568, 572, 645, 675, 690, 699], "ζ = 1/4*": [52, 54, 58, 74, 83, 87, 98, 106, 109, 113, 119, 120, 126, 132, 134, 139, 144, 156, 161, 161, 171, 176, 178, 183, 193, 198, 206, 220, 229, 246, 249, 263, 272, 277, 302, 316, 334, 343, 350, 363, 370, 373, 380, 390, 409, 428, 443, 444, 500, 503, 508, 523, 556, 564, 569, 572, 670, 677, 689, 697], "ζ = 1/2": [41, 55, 66, 72, 91, 91, 94, 101, 104, 108, 111, 117, 129, 132, 145, 150, 152, 157, 163, 164, 176, 180, 182, 187, 188, 189, 198, 200, 234, 242, 245, 251, 282, 286, 308, 313, 344, 350, 357, 359, 362, 364, 374, 387, 423, 424, 445, 449, 487, 493, 497, 498, 563, 571, 573, 577, 686, 686, 687, 689]}, "(0, ζ, 0)": {"ζ = 0": [0, 0, 0, 81, 85, 96, 102, 105, 109, 112, 119, 121, 121, 127, 133, 143, 144, 154, 157, 173, 173, 176, 176, 186, 195, 198, 204, 221, 235, 240, 259, 261, 265, 270, 299, 319, 342, 347, 352, 367, 374, 375, 391, 392, 395, 419, 425, 444, 506, 517, 517, 549, 551, 559, 567, 573, 645, 680, 690, 699], "ζ = 1/4*": [41, 47, 76, 78, 86, 89, 94, 103, 111, 115, 116, 117, 121, 125, 131, 139, 146, 155, 160, 168, 170, 176, 181, 191, 194, 196, 200, 219, 230, 239, 252, 262, 270, 283, 307, 315, 342, 345, 355, 366, 371, 375, 389, 390, 401, 420, 428, 438, 507, 508, 512, 541, 552, 558, 572, 572, 662, 680, 688, 698], "ζ = 1/2": [68, 68, 80, 80, 81, 81, 97, 97, 105, 105, 113, 113, 123, 123, 152, 152, 156, 156, 161, 161, 174, 174, 183, 183, 192, 192, 208, 208, 229, 229, 254, 254, 288, 288, 313, 313, 341, 341, 362, 362, 376, 376, 383, 383, 417, 417, 429, 429, 500, 500, 523, 523, 554, 554, 576, 576, 682, 682, 687, 687]}, "(0, 0, ζ)": {"ζ = 0": [0, 0, 0, 81, 86, 93, 102, 109, 112, 114, 117, 120, 121, 133, 135, 143, 145, 150, 157, 165, 176, 176, 186, 189, 195, 198, 204, 223, 235, 238, 257, 261, 269, 272, 293, 319, 329, 347, 351, 367, 373, 377, 391, 392, 395, 425, 427, 441, 506, 517, 517, 549, 553, 556, 572, 572, 645, 671, 690, 699], "ζ = 1/4*": [28, 31, 60, 70, 77, 90, 102, 108, 109, 110, 119, 127, 127, 135, 138, 139, 147, 148, 155, 163, 170, 183, 185, 191, 192, 198, 202, 214, 233, 247, 253, 261, 267, 271, 298, 318, 331, 341, 353, 364, 376, 380, 390, 392, 399, 421, 426, 438, 508, 516, 518, 540, 553, 554, 572, 572, 653, 669, 691, 698], "ζ = 1/2": [51, 51, 57, 57, 90, 90, 106, 106, 110, 110, 119, 119, 131, 131, 135, 135, 147, 147, 159, 159, 181, 181, 188, 188, 197, 197, 199, 199, 240, 240, 259, 259, 267, 267, 310, 310, 335, 335, 358, 358, 381, 381, 390, 390, 411, 411, 430, 430, 513, 513, 525, 525, 554, 554, 572, 572, 664, 664, 695, 695]}}, "density_of_states": {"bin_width_cm-1": 40, "percent_of_modes": [0, 6, 13, 12, 13, 6, 5, 5, 6, 8, 5, 1, 5, 4, 5, 0, 3, 4]}, "mean_frequency_cm-1": 293, "mean_frequency_by_element_cm-1": {"Sr": 128, "La": 148, "Sb": 241, "O": 381}, "debye_temperature_of_the_mean_frequency_K": 562, "widest_gap_cm-1": 65, "branch_groups": [{"branches": 36, "range_cm-1": [0, 320], "kinetic_energy_percent": {"O": 39, "Sr": 33, "La": 16, "Sb": 11}}, {"branches": 12, "range_cm-1": [329, 449], "kinetic_energy_percent": {"O": 85, "Sb": 13}}, {"branches": 8, "range_cm-1": [487, 580], "kinetic_energy_percent": {"O": 96}}, {"branches": 4, "range_cm-1": [645, 699], "kinetic_energy_percent": {"O": 96}}], "zero_point_energy_meV_per_atom": 54.5, "vibrational_free_energy_meV_per_atom": {"50 K": 54, "100 K": 52, "200 K": 39, "298 K": 18, "600 K": -84, "1000 K": -277}, "vibrational_entropy_J_per_K_mol_atoms": {"50 K": 2.1, "100 K": 7.1, "200 K": 16.7, "298 K": 24.3, "600 K": 39.9, "1000 K": 52.2}, "isochoric_heat_capacity_J_per_K_mol_atoms": {"50 K": 4.5, "100 K": 10.3, "200 K": 17.3, "298 K": 20.5, "600 K": 23.6, "1000 K": 24.4}, "isochoric_specific_heat_at_298_K_J_per_g_K": 0.386, "mean_on_site_force_constant_N_per_m": {"Sr": 104, "La": 224, "Sb": 558, "O": 164}, "rms_displacement_along_one_axis_at_298_K_Å": {"Sr": 0.091, "La": 0.072, "Sb": 0.057, "O": 0.098}, "rms_displacement_along_one_axis_at_0_K_Å": {"Sr": 0.042, "La": 0.032, "Sb": 0.029, "O": 0.061}, "rms_displacement_by_axis_at_298_K_Å": {"Sr": {"a": 0.091, "b": 0.088, "c": 0.092}, "La": {"a": 0.073, "b": 0.07, "c": 0.075}, "Sb": {"a": 0.057, "b": 0.056, "c": 0.057}, "O": {"a": 0.097, "b": 0.097, "c": 0.099}}}, "ground_state": {"method": "r²SCAN", "program": "dft", "energy_above_hull_meV_per_atom": 0, "magnetic_order": "none"}, "notes_on_the_results": {"notes": ["The optical frequencies at Γ are without the shift of the longitudinal modes, which takes none above the highest.", "The zone's boundary is listed only where a wave doubles the cell. The softest mode there has 41% of its kinetic energy on Sr, 37% on La and 22% on O.", "The remaining notes are on the crystal's structure and ground state.", "Learned potentials relaxed some other structures of this formula and put them higher, and DFT didn't calculate them, so one may still be lower."]}, "run_times": {"this_property": ["r²SCAN single point, 37 runs (20 atoms, 32 k-points): 19 to 26 s each on 4 vCPUs (AMD EPYC), summing to 15 min.", "r²SCAN single point, 108 runs (40 atoms, 16 k-points): 13 to 33 s each on 16 vCPUs (AMD EPYC), summing to 33 min.", "r²SCAN DFPT permittivity and Born charges with their ground state (20 atoms, 36 k-points, further k-points of its own for the field's response): 15 s on 16 vCPUs (AMD EPYC).", "phonopy, phonon spectrum and thermal properties from given force constants (20 atoms): 14 s on 4 vCPUs (Intel Xeon).", "phonopy, phonon density of states from given force constants (20 atoms): 5 s on 4 vCPUs (Intel Xeon).", "phonopy, phonon dispersion from given force constants (20 atoms): 2 s on 4 vCPUs (Intel Xeon).", "Together these used 10 vCPU-hours."]}}